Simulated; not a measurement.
{"formula": "La3ONS2", "space_group": "C2/m", "property": "point defect", "of": {"defect": "interstitial H"}, "method": {"name": "r²SCAN supercell at one k-point, searched from several starting structures in PBEsol, corrected for its size, and set against HSE06's band edges", "program": "VASP 6.6.1, with our DFT code for the band edges and the permittivity, and pydefect 0.10.1 for the correction", "known_error": "Hydrogen's levels were 0.07 eV from measured ones on average in eight semiconductors; formation energies were 0.5 eV off for Schottky and Frenkel pairs, nearly all in halides, and a like calculation of neutral oxygen vacancies was 0.8 eV off."}, "notes": ["Charges from +1 to −1 were calculated, in a supercell of 56 atoms whose images lie 10.0 Å apart. There, at one mean-value k-point, away from Γ, VASP relaxed 13 defect structures with PBEsol, and then, with r²SCAN, the best at each charge that the defect held. A relaxation stops, often at its first step in the second functional, once it is predicted to gain under 4 meV more in the first or 8 meV in the second, and that gain is counted. One that runs out of steps may have up to 50 meV left. The size correction (after Kumagai and Oba) uses a static permittivity of 15.0 to 19.7 by axis.", "Only its likeliest places were calculated, so a lower one may have been missed. Only the nearest neighbours are listed, so longer bonds may be left out. HSE06 often makes so wide a gap too narrow, by a few tenths of an eV or, in the widest, by over 2 eV, so levels may lie further from one edge or both than is given, and one just inside the true gap may be missed. The edges' error also passes into the formation energies of charged states, and of those with a shallow or localised carrier.", "The remaining notes are on the crystal's structure and ground state.", "The gap in r²SCAN is typically 20 to 30% too narrow, by our tests."], "caution": "Some of these results are doubtful; see the notes after them.", "structure": {"cell": {"a": 15.88, "b": 4.091, "c": 10.07, "beta": 97.78}, "sites": [["La", "4i", 0.0447, 0, 0.2696], ["La", "4i", 0.2014, 0, 0.6706], ["La", "4i", 0.3854, 0, 0.0481], ["O", "4i", 0.4663, 0, 0.8565], ["N", "4i", 0.1013, 0, 0.8105], ["S", "4i", 0.2108, 0, 0.1552], ["S", "4i", 0.369, 0, 0.5235]], "relaxed_in": "r²SCAN", "starting_structure": "a calculated one, made by putting other elements into a structure from the Materials Project or the Crystallography Open Database and relaxing it with the learned potential PET-OMat"}, "values": {"host_band_gap_eV": 2.93, "stable_charges": [1, -1], "transition_levels": [{"charges": "+1/-1", "above_valence_band_eV": 2.28, "below_conduction_band_eV": 0.65}], "formation_energy_with_fermi_level_at_valence_band_top_eV": {"+1": -1.44, "-1": 3.13}, "formation_energy_with_fermi_level_in_mid_gap_eV": 0.03, "growth_for_these_energies": {"favours_the_defect": "most", "chemical_potentials_from_elements_at_0_K_eV": {"H": -0.71}, "in_equilibrium_with": ["H₂ gas at 1000 K and 1 bar"]}}, "ground_state": {"method": "r²SCAN", "program": "our DFT code", "energy_above_hull_meV_per_atom": 4, "magnetic_order": "none"}, "notes_on_the_results": {"notes": ["Aligned by the mean electrostatic potential, HSE06's valence-band top lies 0.47 eV below r²SCAN's, and its conduction-band bottom 0.16 eV above r²SCAN's, whose gap is 2.29 eV with the supercell's settings. Unless it is said below, a deep level stays put while those edges move, so its depth changes by that edge's shift.", "The level (+1/−1) takes more than one electron at once (negative U), and there the charge 0 lies 0.60 eV higher by a hydrogen-like estimate.", "At a charge of +1, it has 1 N at 1.04 Å. At a charge of −1, it has 3 La at 2.42 to 2.54 Å, 1 N at 2.85 Å and 2 S at 2.92 Å.", "Much of the conduction-band bottom lies on La, whose 4f levels r²SCAN misplaces, so the defect's levels are less sure than usual.", "H₂ is taken as no richer than at 1000 K and 1 bar, and all else is at 0 K. Steam and hydrogen's other gaseous compounds are counted only as solids at 0 K, so in a crystal that hydrogen reduces easily the true formation energy is higher. With the Fermi level less than 1.44 eV above the valence-band top its energy is below zero, so it would form until it had pushed the Fermi level back."]}, "run_times": {"this_property": ["Our DFT code, r²SCAN single point (14 atoms, 36 k-points): 15 s on 4 vCPUs (Intel Xeon).", "Our DFT code, HSE06 single point with band energies (14 atoms, 36 k-points, bands at 3 k-points): 3.4 min on 16 vCPUs (Intel Xeon).", "Our DFT code, r²SCAN single point with band energies (14 atoms, 60 k-points, bands at 4 k-points): 25 s on 4 vCPUs (Intel Xeon).", "Our DFT code, r²SCAN DFPT Γ-point phonons, permittivity and Born charges with their ground state (14 atoms, 60 k-points, further k-points of its own for the field's response): 52 s on 16 vCPUs (AMD EPYC).", "pydefect, finite-size charge corrections, 16 runs: 2 to 3 s each on 4 vCPUs, summing to 34 s.", "Its runs, timed or not, include those on the perfect crystal, and any on an element, but not those behind its hull of competing phases."]}}